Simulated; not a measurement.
{"formula": "Na2Sr3Br8", "space_group": "C2/m", "property": "electric field gradients and quadrupole couplings", "method": {"name": "r²SCAN+rVV10", "program": "dft", "known_error": "In our tests on 74 crystals, 83 quadrupole couplings of various elements lay typically 10% from the measured ones, and within 25% four times in five, though small ones can be far off."}, "notes": ["The gradients are for atoms at rest. Vzz is the tensor's principal value of largest size. A coupling is the size of eQVzz/h, for the isotope's tabulated quadrupole moment Q (Stone, IAEA, INDC(NDS)-0833, 2021). A site's number counts its element's sites in the structure's order.", "The remaining notes are on the crystal's structure and ground state.", "The gap of a halide in r²SCAN+rVV10 is typically 25 to 35% too narrow, by our tests."], "structure": {"cell": {"a": 13.548, "b": 8.78, "c": 7.669, "beta": 94.5}, "sites": [["Na", "4i", 0.2905, 0, 0.9674], ["Sr", "2a", 0, 0, 0], ["Sr", "4h", 0, 0.2531, 0.5], ["Br", "4i", 0.1235, 0, 0.3438], ["Br", "4i", 0.3804, 0, 0.6481], ["Br", "8j", 0.1322, 0.2315, 0.8425]], "relaxed_in": "r²SCAN+rVV10", "starting_structure": "a calculated one from the Alexandria database"}, "values": {"sites": {"Na": {"Vzz_1e21_V_per_m2": 0.39, "asymmetry": 0.47, "isotope": "23Na", "quadrupole_coupling_size_MHz": 0.99, "highest_NQR_line_MHz": 0.513}, "Sr1": {"Vzz_1e21_V_per_m2": -1.49, "asymmetry": 0.26, "isotope": "87Sr", "quadrupole_coupling_size_MHz": 11.0, "highest_NQR_line_MHz": 1.82}, "Sr2": {"Vzz_1e21_V_per_m2": 1.31, "asymmetry": 0.42, "isotope": "87Sr", "quadrupole_coupling_size_MHz": 9.65, "highest_NQR_line_MHz": 1.59}, "Br1": {"Vzz_1e21_V_per_m2": 3.06, "asymmetry": 0.69, "Vzz_axis": "at 67° to its shortest bond (to Sr)", "isotope": "79Br", "quadrupole_coupling_size_MHz": 22.8, "highest_NQR_line_MHz": 12.3}, "Br2": {"Vzz_1e21_V_per_m2": -6.37, "asymmetry": 0.54, "Vzz_axis": "at 79° to its shortest bond (to Na)", "isotope": "79Br", "quadrupole_coupling_size_MHz": 47.6, "highest_NQR_line_MHz": 24.9}, "Br3": {"Vzz_1e21_V_per_m2": -5.27, "asymmetry": 0.1, "Vzz_axis": "at 68° to its shortest bond (to Na)", "isotope": "79Br", "quadrupole_coupling_size_MHz": 39.4, "highest_NQR_line_MHz": 19.7}}}, "ground_state": {"method": "r²SCAN+rVV10", "program": "dft", "energy_above_hull_meV_per_atom": 72, "magnetic_order": "none"}, "notes_on_the_results": {"notes": ["By Löwdin's projections, Br1's p orbital along the axis of Vzz holds 1.81 electrons, and the two across it 1.82 each on average; Br2's p orbital along the axis of Vzz holds 1.88 electrons, and the two across it 1.83 each on average; Br3's p orbital along the axis of Vzz holds 1.88 electrons, and the two across it 1.84 each on average. These counts move charge from anions to cations, so they compare only between sites with like neighbours, and to about 0.03 electron. In our tests an imbalance of under 0.2 electron followed the gradient poorly."]}, "run_times": {"this_property": ["r²SCAN+rVV10 single point with electric field gradients (13 atoms, 90 k-points): 22 s on 16 vCPUs (Intel Xeon).", "r²SCAN+rVV10 single point (13 atoms, 90 k-points): 17 s on 16 vCPUs (Intel Xeon).", "Together these used 10 vCPU-minutes."]}}